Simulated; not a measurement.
{"formula": "Ca2Nb2O7", "space_group": "Fd-3m", "property": "surface energy and band edges", "of": {"face": "(3 3 1)", "terminations": ["2 O, with Ca3Nb at 0.11 Å beneath it as cut", "O, with 3 O at 0.17 Å beneath it as cut"]}, "method": {"name": "r²SCAN on a slab", "program": "dft"}, "notes": ["The cut parts a slightly buckled plane of atoms, and a face that ends in the whole plane can have very different values.", "The cut breaks 13.5 Ca–O (2.26 to 2.65 Å) and 7.6 Nb–O (1.97 Å) bonds per nm², for the two new faces together.", "The slab's two sides differ, so its energy and stress are their means, and any pair of numbers is in the order of the terminations.", "The slab is bare and stoichiometric. A learned potential (PET-OMat) chose its cut.", "The remaining notes are on the crystal's structure and ground state.", "A real form can lie above another if it is made at high pressure or temperature. DFT can also misrank two forms, as r²SCAN puts rutile above anatase, and hcp Co above bcc.", "The gap in r²SCAN is typically 20 to 30% too narrow, by our tests."], "caution": "Some of these results are doubtful; see the notes after them.", "structure": {"origin_choice": 2, "cell": {"a": 10.435}, "sites": [["Ca", "16c", 0, 0, 0], ["Nb", "16d", 0.5, 0.5, 0.5], ["O", "8a", 0.125, 0.125, 0.125], ["O", "48f", 0.4325, 0.125, 0.125]], "relaxed_in": "r²SCAN", "starting_structure": "a calculated one from the Materials Project", "slab": {"atoms": 176, "thickness_A": 19.2, "surface_cell": {"a": 7.38, "b": 16.5, "gamma": 77.1}}}, "values": {"mean_surface_energy_J_per_m2": null, "ionisation_energy_eV": null, "electron_affinity_eV": null}, "ground_state": {"method": "r²SCAN", "program": "dft", "energy_above_hull_meV_per_atom": 40, "magnetic_order": "none"}, "notes_on_the_results": {"notes": ["As cut, the slab has an electric field inside, from a polar cut or from charge that passes between its sides, and it wasn't relaxed. Another termination of this face needn't have one. Such a field tilts a slab's levels, and makes its energy depend on its thickness. So its figures are unreliable, and none is given as a value.", "The remaining notes are on the crystal's structure and ground state.", "The crystal lies 40 meV per atom above another structure of this formula, in space group Pna2_1."], "on_the_method": {"known_error": "None applies, since it gives no value."}}, "run_times": {"this_property": ["The learned potential PET-OMat, first guess at the structure, which DFT may not use (22 atoms): 10 s on 4 vCPUs (Intel Xeon).", "The learned potential PET-OMat, screening and relaxations of candidate slabs, 6 runs (at most 128 atoms): from 1.9 min (1 face) to 7.7 min (7 faces) on 16 vCPUs, summing to 23 min.", "r²SCAN single point, 21 runs: from 22 s (22 atoms, 99 k-points) to 22 min (176 atoms, 32 k-points, cell with vacuum) on 16 vCPUs, summing to 1.9 h.", "r²SCAN single point, 5 runs: from 16 s (22 atoms, 45 k-points) to 30 s (22 atoms, 44 k-points) on 4 vCPUs, summing to 2.0 min.", "r²SCAN single point with band energies (22 atoms, 3×3×3 k-mesh, bands at 1 k-point): 7 s on 4 vCPUs (AMD EPYC).", "HSE06 single point (22 atoms, 3×3×3 k-mesh): 15 s on 16 vCPUs (AMD EPYC).", "Together these used 37 vCPU-hours.", "These runs were for 7 cuts of its faces together."]}}